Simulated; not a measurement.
{"fragment": "Mo(HN(CH3)2)(N(CH3)2)3(NH2)", "formula": "MoC8H27N5", "face": "β-Mo₂N(001)", "about": "Part of a network of reactions for the thermal atomic layer deposition of Mo2N on itself. The slab was cut from the crystal at rev-vdW-DF2's lattice (a = 4.244, c = 7.987 Å), and is 10.3 Å thick, with its lowest 67% of atoms held and Mo and N outermost. In rev-vdW-DF2 it had the lowest surface energy of 12 endings with the film's own formula, of 8 low-index faces that aren't polar, each in its smallest cell. In rev-vdW-DF2's tests of this slab with Cl, CO and an adatom, a finer k-mesh than the energies' moved an energy of adsorption by up to 0.03 eV (1.3%), a wider cell (where the site was the same) by 0.01 eV (0.4%), and more held layers by 0.01 eV (0.6%), where the percentages are of those energies' mean size. In rev-vdW-DF2 3.5% of the bulk crystal's phonon modes are imaginary, down to 125i cm⁻¹, so it may distort, though this slab didn't. By that functional's static energies this ending would take up more N wherever the film is stable, so a lone fragment here binds to a face that would probably be partly covered. Vibrations are taken on a rigid slab, so by the reduced mass the stretch of a bond to one of its N, other than H's, can be a quarter or more too low. The film is taken to be this form of the crystal, though it may grow in another, or be amorphous.", "method": "Plane-wave PAW DFT. rev-vdW-DF2 made the structures and vibrations, from starts that learned potentials proposed, and r²SCAN+rVV10, optB88-vdW and RPBE are single points on those structures. optB88-vdW is close kin to rev-vdW-DF2, so their agreement shows little, and RPBE has no dispersion, so it binds large fragments too weakly. A star marks what is adsorbed. Each fragment is alone in its cell on a clean face, where a film that grows is crowded and rough. Energies are electronic, with no zero-point energy unless they say so. The slab is Mo108N54, with its lowest 108 atoms held, in a cell of 1.62 nm² by 30 Å, with a dipole correction. Its k-mesh is 2×2 shifted for structures and 2×2 shifted for energies, which are extrapolated from a Gaussian smearing of 0.2 eV. Each energy had a search for lower electronic states. rev-vdW-DF2's also tested for a magnet, and the other methods have spin only where it found one. Free molecules and solids were relaxed in rev-vdW-DF2 too, in cells and meshes of their own, and each method has one cutoff for them and the slab. Atoms count as bonded within 1.22 times the sum of their covalent radii plus 0.1 Å, and hollows of different stacking aren't told apart. Wavenumbers are with the slab held still, so by the reduced mass the stretch of a bond to one of its atoms is too low, by up to about half where that atom is much the lighter.", "search": "The learned potential PET-MAD relaxed 112 starts, which were made by docking it at random sites. It then tried 96 changes to the lowest. Another learned potential relaxed 144 more starts. DFT relaxed 4 of the proposed structures.", "known_errors": ["Against 9 binding energies of H, O and small molecules on Ru, Rh and Ir, derived from measurements, the mean absolute error was 0.33 eV (29% of the mean size) in rev-vdW-DF2, 0.49 (43%) in r²SCAN+rVV10, 0.33 (29%) in optB88-vdW and 0.29 (25%) in RPBE. In rev-vdW-DF2, all of them were too strong. RPBE's error is mostly that of NH₃ and two alkanes, which it binds too weakly or not at all. In rev-vdW-DF2, 7 differences between them of over 0.2 eV (0.61 on average) were 25% off, and 100% had the right sign. So rev-vdW-DF2 missed our pass mark (0.2 eV and 25%, with differences under 50% off and 85% right in sign). Trends between faces are barely tested. No measured case had a halogen, a precursor or a large ligand, or was on Mo or a compound.", "In all 26 whole reactions that were checked against tabulated enthalpies (of metal halides, carbonyls and RuO₄), all four methods put the way from the gaseous precursor to the film too far uphill, by a mean 1.6 to 1.9 eV a molecule (47% to 57% of the mean size). Their spread doesn't show this error, and how it's shared among the steps is unknown.", "A random 75 early fragments were searched again, about three times as hard and from another seed. In rev-vdW-DF2 that found a state over 0.1 eV lower (3% of a mean formation energy) in 6 of them, by at most 0.8 eV. The larger ones among them had had about 50 to 65 starts on PET-MAD, where later ones have 112."], "first_starts_that_became_something_else_on_PET-MAD": {"Mo(N(CH3)2)3(NH2)* + HN(CH3)2*": 47, "Mo(HN(CH3)2)(N(CH3)2)2(NH2)* + N(CH3)2*": 6, "Mo(N(CH3)2)2(NH2)* + HN(CH3)2* + N(CH3)2*": 3, "Mo(HN(CH3)2)(N(CH3)2)3* + NH2*": 1, "others": 1}, "formation_energy_eV": {"reaction": "Mo(solid) + 8 CH4(g) + 5 NH3(g) → Mo(HN(CH3)2)(N(CH3)2)3(NH2)* + 10 H2(g)", "rev-vdW-DF2": 3.7, "r²SCAN+rVV10": 3.77, "optB88-vdW": 3.25, "RPBE": 9.81, "range": "6.56 eV, 128% of their mean size (0.52 eV without RPBE)", "signs": "agree"}, "in_rev-vdW-DF2": {"bonded": "Mo to 4 Mo; N to 1 Mo (×4)", "bonds_to_the_slab_Å": {"Mo1–Mo(s)": [2.76, 2.89, 2.93, 2.94], "N16–Mo(s)": [2.21], "N25–Mo(s)": [2.19], "N34–Mo(s)": [2.2], "N39–Mo(s)": [2.14]}, "own_bonds_Å": {"Mo1–N6": 2.4, "C2–N6": 1.48, "N6–C8": 1.48, "Mo1–N16": 2.23, "C12–N16": 1.47, "N16–C17": 1.47, "Mo1–N25": 2.42, "C21–N25": 1.48, "N25–C26": 1.47, "Mo1–N34": 2.36, "C30–N34": 1.48, "N34–C35": 1.47, "Mo1–N39": 2.14}, "bader_charge_e": -0.93, "bader_charges_e": {"Mo1": 1.17, "C2": 0.31, "N6": -0.97, "C8": 0.32, "C12": 0.29, "N16": -1.05, "C17": 0.29, "C21": 0.26, "N25": -1.04, "C26": 0.32, "C30": 0.28, "N34": -1.07, "C35": 0.31, "N39": -1.16}, "work_function_eV": {"clean": 4.16, "with_it": 2.7}, "d_band_centre_of_the_bonded_atoms_when_clean_eV": -0.31, "moment_of_the_cell_μB": 0.59, "largest_move_of_a_slab_atom_Å": 0.17, "wavenumbers_cm-1": "63 68 71 101 107 125 130 137 150 162 174 182 198 207 218 227 241 246 251 260 266 269 273 292 297 307 313 331 365 367 385 392 416 425 444 478 489 490 493 540 546 578 624 678 716 874 878 882 895 976 976 979 984 995 1039 1041 1046 1056 1056 1059 1080 1095 1103 1104 1107 1149 1158 1167 1180 1237 1344 1345 1360 1374 1376 1383 1388 1395 1398 1403 1406 1411 1413 1420 1426 1429 1432 1440 1448 1450 1456 1461 1463 1499 1503 1543 2659 2708 2789 2791 2810 2820 2828 2843 2846 2857 2860 2897 2909 2911 2914 2960 3009 3021 3065 3066 3083 3092 3152 3187 3346 3360 3417", "poses_and_their_eV_above_it_on_the_structures_mesh": [["Mo to 4 Mo; N to 1 Mo (×4)", 0.0], ["Mo to 4 Mo and 1 N; N to 1 Mo (×4); C to 1 Mo", 0.12], ["Mo to 4 Mo and 1 N; C to 1 Mo; N to 1 Mo (×4)", 0.18], ["Mo to 4 Mo and 1 N; N to 1 Mo (×4); C to 1 Mo", 0.2]], "structure_Å": "Mo1 0.00 0.00 1.83; C2 -0.39 1.11 5.00; H3 0.57 1.64 5.10; H4 -0.76 0.87 6.01; H5 -1.10 1.76 4.49; N6 -0.18 -0.12 4.21; H7 -1.07 -0.62 4.18; C8 0.77 -0.99 4.94; H9 0.44 -1.17 5.97; H10 0.88 -1.95 4.42; H11 1.75 -0.50 4.97; C12 -2.81 -1.45 2.58; H13 -2.42 -2.38 2.16; H14 -2.72 -1.48 3.69; H15 -3.90 -1.46 2.38; N16 -2.21 -0.23 2.02; C17 -3.01 0.83 2.63; H18 -2.69 1.82 2.31; H19 -4.08 0.70 2.36; H20 -2.96 0.79 3.74; C21 3.41 0.85 2.39; H22 3.23 1.85 1.97; H23 4.42 0.52 2.09; H24 3.43 0.96 3.50; N25 2.41 -0.16 1.96; C26 3.02 -1.39 2.48; H27 4.04 -1.53 2.04; H28 3.19 -1.33 3.58; H29 2.47 -2.31 2.26; C30 -1.11 3.40 2.26; H31 -1.42 3.43 3.33; H32 -0.68 4.39 2.03; H33 -2.06 3.28 1.70; N34 -0.10 2.35 2.00; C35 1.07 2.87 2.73; H36 1.65 3.62 2.12; H37 0.76 3.41 3.64; H38 1.73 2.07 3.03; N39 0.05 -2.13 1.97; H40 0.88 -2.62 2.32; H41 -0.74 -2.61 2.40; Mo(s) 2.12 -0.14 -0.21; Mo(s) -2.07 -0.14 -0.18; Mo(s) 0.03 1.92 -0.15; Mo(s) 0.01 -2.14 -0.17"}, "doubts": ["Some of these results are doubtful; see the notes after them."], "notes_on_the_results": {"doubts": ["It has a moment in r²SCAN+rVV10 that differs from rev-vdW-DF2's by over 2 μB, so that energy may include the slab's own magnetism."]}, "run_times": ["a search for a fragment's poses with the learned potential PET-MAD (203 atoms): 2,789 s on 16 vCPUs (AMD EPYC).", "relaxations with a learned potential, and not DFT (203 atoms): 48 s on one shared H100.", "rev-vdW-DF2 relaxation of a slab, 5 runs (162 to 203 atoms): 446 to 1,501 s each on 16 vCPUs (AMD EPYC, Intel Xeon).", "rev-vdW-DF2 single point on a slab, with a search for lower electronic states, 3 runs (162 to 203 atoms): 199 to 755 s each on 16 vCPUs (AMD EPYC, Intel Xeon).", "r²SCAN+rVV10 single point on a slab, with a search for lower electronic states, 2 runs (162 to 203 atoms): 519 to 2,152 s each on 16 vCPUs (Intel Xeon).", "optB88-vdW single point on a slab, with a search for lower electronic states, 2 runs (162 to 203 atoms): 121 to 865 s each on 16 vCPUs (AMD EPYC, Intel Xeon).", "RPBE single point on a slab, with a search for lower electronic states, 2 runs (162 to 203 atoms): 101 to 640 s each on 16 vCPUs (Intel Xeon).", "rev-vdW-DF2 force constants of an adsorbate by finite differences in the DFT code, 7 runs (203 atoms): 3,609 to 7,625 s each on 16 vCPUs (AMD EPYC, Intel Xeon)."]}